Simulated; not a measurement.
{"formula": "Ca3Ga9Al2", "space_group": "Immm", "property": "optical response and colour of a metal", "method": {"name": "r²SCAN", "program": "dft", "known_error": "In our tests on 21 metals, its reflectance near 633 nm missed the measured one by 4 percentage points in the median, but by 19 to 28 in copper, TiN and AuAl₂, and in an earlier test by 38 in VN."}, "notes": ["The spectrum is that of independent particles, without local fields or spin–orbit coupling. The free electrons' damping isn't calculated, but taken as 0.1 eV. The transitions between bands are smeared by 0.1 eV, and their lifetimes, which would smooth peaks and dips, are left out.", "A reflectance is a flat surface's at normal incidence, and the colour is that of its mirror reflection in daylight. They and ε are means over polarisations. The film is free-standing and has that mean ε, and the sunlight is AM1.5G. The sphere is far smaller than the wavelength, and a value for a range is a mean over photon energy.", "The lowest plasmon is taken as the first energy at which ε₁ rises through zero with an ε₂ under 2, or under 5 if that zero is sharp. The strongest peak of energy loss can lie far higher. Over 8 eV ε₁ often grazes zero, so the plasmon can be many eV wide, and another zero could have counted. Its energy hasn't been tested against measurement."], "structure": {"cell": {"a": 4.215, "b": 10.045, "c": 12.875}, "sites": [["Ca", "2a", 0, 0, 0], ["Ca", "4i", 0, 0, 0.3139], ["Ga", "2d", 0.5, 0, 0.5], ["Ga", "8l", 0, 0.276, 0.1443], ["Ga", "8l", 0, 0.3736, 0.3377], ["Al", "4h", 0, 0.2134, 0.5]], "relaxed_in": "r²SCAN", "starting_structure": "a calculated one from the Alexandria database"}, "values": {"unscreened_plasma_energy_of_free_electrons_eV": 5.33, "least_unscreened_plasma_energy_over_polarisations_eV": 4.93, "polarisation_of_plasmon_and_onset": "along c", "lowest_plasmon_eV": 13.6, "interband_onset_eV": null, "reflectance_percent": {"450 nm": 66, "550 nm": 65, "633 nm": 64, "650 nm": 63}, "permittivity_at_633_nm": {"ε1": -2.6, "ε2": 32}, "interband_ε2": {"0.5 eV": 89, "0.75 eV": 42, "1 eV": 27, "1.25 eV": 28, "1.5 eV": 28, "2 eV": 32, "3 eV": 19, "5 eV": 5.2}, "plasmonic_quality_−ε1/ε2_at_633_nm": 0.08, "colour_CIELAB": {"L*": 85, "a*": 0, "b*": -1, "C*": 1}, "sunlight_absorbed_by_an_opaque_piece_percent": 32, "daylight_through_a_10_nm_film_percent": 14, "width_of_hyperbolic_range_eV": 0.0, "absorption_of_a_small_sphere_in_water_um2_per_um3": {"400 to 700 nm": 9.7, "700 to 1350 nm": 4.5}, "mean_interband_ε2_from_800_to_2500_nm": 37}, "ground_state": {"method": "r²SCAN", "program": "dft", "energy_above_hull_meV_per_atom": 53, "magnetic_order": "none"}, "notes_on_the_results": {"notes": ["The free electrons' plasma energy is 5.33 eV (5.3 along a, 4.9 along b and 5.7 along c). The plasmon is given for light polarised along c, where the crystal conducts best. With the transitions between bands, the lowest plasmon lies at 13.60 eV, where that polarisation's ε₁ rises through zero and ε₂, with the free electrons' part, is 0.15.", "For light polarised along c, the ε₂ of the transitions between bands is already over 1 at 0.3 eV, the lowest energy that is looked at, so no onset is given. A clear window, in which it stays under 1 just above the plasmon, is looked for only where the plasmon lies under 5 eV.", "At 633 nm, by axis, ε is 8.7 + 38i along a, −9.1 + 29i along b and −7.6 + 29i along c. Depending on the polarisation, it reflects 61% along a, 66% along b and 65% along c, a contrast of 5 points.", "The absorption of a small sphere of it in water has no strong, clear peak between 0.5 and 5 eV, but rises to 79 μm² per μm³ by 5 eV. The sphere's plasmon needs ε₁ near −3.5 and a small ε₂.", "From 1.39 eV to 2.08 eV, ε₁ is negative for one polarisation and positive for another. But to count as hyperbolic it has to be larger in size than ε₂ in both, and no such range is 0.05 eV wide. Within that stretch it comes nearest at 1.84 eV, where ε is 13 + 30i along a, −7.2 + 31i along b and −9.3 + 31i along c."]}, "run_times": {"this_property": ["r²SCAN single point with independent-particle optics (14 atoms, 288 k-points, 144-point k-mesh for the optics, 172 bands, k·p interpolation between the k-points): 57 s on 16 vCPUs (AMD EPYC)."]}}